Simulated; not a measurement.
{"formula": "Cu3SiSe2S2", "space_group": "C2", "property": "electric field gradients and quadrupole couplings", "method": {"name": "r²SCAN", "program": "dft", "known_error": "In our tests on 74 crystals, 83 quadrupole couplings of various elements lay typically 10% from the measured ones, and within 25% four times in five, though small ones can be far off."}, "notes": ["The gradients are for atoms at rest. Vzz is the tensor's principal value of largest size. A coupling is the size of eQVzz/h, for the isotope's tabulated quadrupole moment Q (Stone, IAEA, INDC(NDS)-0833, 2021). A site's number counts its element's sites in the structure's order."], "caution": "Some of these results are doubtful; see the notes after them.", "values": {"sites": {"Cu1": {"Vzz_1e21_V_per_m2": 1.56, "asymmetry": 0.25, "Vzz_axis": "along a", "isotope": "63Cu", "quadrupole_coupling_size_MHz": 8.28, "highest_NQR_line_MHz": 4.18}, "Cu2": {"Vzz_1e21_V_per_m2": -1.56, "asymmetry": 0.6, "Vzz_axis": "at 20° to its shortest bond (to S)", "isotope": "63Cu", "quadrupole_coupling_size_MHz": 8.32, "highest_NQR_line_MHz": 4.4}, "Si": {"Vzz_1e21_V_per_m2": -0.24, "asymmetry": 0.77}, "Se": {"Vzz_1e21_V_per_m2": 22.7, "asymmetry": 0.15}, "S": {"Vzz_1e21_V_per_m2": 9.54, "asymmetry": 0.09, "isotope": "33S", "quadrupole_coupling_size_MHz": 16.0, "highest_NQR_line_MHz": 8.01}}}, "structure": {"cell": {"a": 11.892, "b": 5.319, "c": 5.331, "beta": 116.34}, "sites": [["Cu", "2a", 0, 0, 0], ["Cu", "4c", 0.2501, 0.519, 0.2786], ["Si", "2b", 0, 0.5316, 0.5], ["Se", "4c", 0.1252, 0.2774, 0.8677], ["S", "4c", 0.1191, 0.759, 0.3804]], "relaxed_in": "r²SCAN", "starting_structure": "a guess, made by putting other elements into another crystal's structure, and relaxing or resizing it with learned potentials"}, "ground_state": {"method": "r²SCAN", "program": "dft", "energy_above_hull_meV_per_atom": 4, "magnetic_order": "none"}, "notes_on_the_results": {"notes": ["By Löwdin's projections, Cu1's d orbitals hold 9.74 electrons, and dxy + dx²−y² − (dxz + dyz)/2 − dz² is −0.03, with z along the axis of Vzz; Cu2's d orbitals hold 9.73 electrons, and dxy + dx²−y² − (dxz + dyz)/2 − dz² is +0.02, with z along the axis of Vzz. These counts move charge from anions to cations, so they compare only between sites with like neighbours, and to about 0.03 electron. A positive imbalance makes Vzz more positive, but uneven p orbitals, which aren't counted, often outweigh it.", "At Si, Se and S, a coarser mesh of k-points may change the gradient by up to a quarter, or by 0.04 × 10²¹ V/m² where it is small."]}, "run_times": {"this_property": ["r²SCAN single point with electric field gradients, 2 runs (8 atoms): 33 s (1,152 k-points) and 63 s (2,560 k-points) on 16 vCPUs (AMD EPYC).", "r²SCAN single point (8 atoms, 600 k-points): 23 s on 16 vCPUs (AMD EPYC).", "Together these used 32 vCPU-minutes."]}}